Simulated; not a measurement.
{"step": "CH3N* → CH2N* + H*", "face": "CoSi(100)", "about": "Part of a network of reactions for the thermal atomic layer deposition of CoSi on itself. The slab was cut from the crystal at rev-vdW-DF2's lattice (a = 4.419 Å), and is 7.5 Å thick, with its lowest 50% of atoms held and Co and Si outermost. In rev-vdW-DF2 it had the lowest surface energy, by only 1 to 3%, of 29 endings of 6 low-index faces that aren't polar, each in its smallest cell, at chemical potentials midway between those of the film's equilibria with its two neighbouring solids. In rev-vdW-DF2's tests of this slab with Cl, CO and an adatom, a finer k-mesh than the energies' moved an energy of adsorption by up to 0.008 eV (0.5%), a wider cell (where the site was the same) by 0.005 eV (0.3%), and more held layers by 0.01 eV (0.7%), where the percentages are of those energies' mean size. The clean slab has no moment in rev-vdW-DF2, but r²SCAN+rVV10 has a magnetic state that is 20 meV an atom lower, which isn't used.", "method": "Plane-wave PAW DFT in our DFT code. rev-vdW-DF2 made the structures and vibrations, from starts that learned potentials proposed, and r²SCAN+rVV10, optB88-vdW and RPBE are single points on those structures. optB88-vdW is close kin to rev-vdW-DF2, so their agreement shows little, and RPBE has no dispersion, so it binds large fragments too weakly. A star marks what is adsorbed. Each fragment is alone in its cell on a clean face, where a film that grows is crowded and rough. Energies are electronic, with no zero-point energy unless they say so. The slab is Co48Si48, with its lowest 48 atoms held, in a cell of 1.17 nm² by 25 Å, with a dipole correction. Its k-mesh is 2×2 shifted for structures and 3×3 for energies, which are extrapolated from a Gaussian smearing of 0.2 eV. Each energy had a search for lower electronic states. rev-vdW-DF2's also tested for a magnet, and the other methods have spin only where it found one. Wavenumbers are with the slab held still, so by the reduced mass the stretch of a bond to one of its atoms is too low, by up to about half where that atom is much the lighter. Reactants and products are each at their lowest found, and apart, from runs that aren't among those timed here. Atoms count as bonded within 1.22 times the sum of their covalent radii plus 0.1 Å, and hollows of different stacking aren't told apart.", "search": "The learned potential PET-MAD began 18 scans and 40 guesses with the bonds half made, and refined the lowest, which it also tried at 24 other places. Another learned potential climbed from 32 copies of the lowest tops. DFT tried 4 of the lowest paths, and a lower one may exist. Moves between sites and conformers are taken to be faster than the step. One calculator jumped between all these structures, which is the likely cause of any warning on its trajectory's energy.", "known_errors": ["Against 15 barriers of small molecules on Ru, Rh, Ir and NiAl, derived from measurements (three are those of functionals that match molecular beams, one of them RPBE), the mean absolute error was 0.41 eV (46% of the mean size) in rev-vdW-DF2, 0.50 (55%) in r²SCAN+rVV10, 0.35 (39%) in optB88-vdW and 0.16 (18%) in RPBE. On average rev-vdW-DF2 put the 7 from the gas 0.56 eV (77%) too low, the 5 splittings on the surface 0.29 eV (31%) too low and the 3 recombinations 0.28 eV (22%) too high. In rev-vdW-DF2, 29 differences between them of over 0.2 eV (0.87 on average) were 58% off, and 86% had the right sign. So rev-vdW-DF2 missed our pass mark (0.2 eV and 25%, with differences under 50% off and 85% right in sign). RPBE met it. Trends between faces are barely tested. No measured case had a halogen, a precursor or a large ligand, or was on Mo or a silicide.", "A random 162 steps were searched again on PET-MAD alone, about three times as hard and from another seed. In rev-vdW-DF2 its top was over 0.1 eV lower (about 14% of a typical barrier) in 24, and that much higher in 11. Only 10 of the lower ones were converged saddles that lead to the products, and those were at most 0.5 eV lower.", "As a test of the program alone, VASP made r²SCAN+rVV10 single points on the same structures for 1099 steps of smaller fragments without spin. Its barriers differed from our DFT code's by a mean 0.004 eV (0.6% of their mean size), and by at most 0.03."], "outcome": "The top is a saddle that was converged on DFT's forces, with a negative curvature along its mode. DFT relaxations from its two sides gave the structures before and after it. Those could stop at 0.05 eV/Å, so either may be a shelf and no true minimum.", "top_above_the_reactants_eV": {"rev-vdW-DF2": 0.66, "r²SCAN+rVV10": 0.58, "optB88-vdW": 0.75, "RPBE": 0.78, "range": "0.20 eV, 29% of their mean size (0.17 eV without RPBE)"}, "reaction_energy_eV": {"rev-vdW-DF2": 0.39, "r²SCAN+rVV10": 0.34, "optB88-vdW": 0.44, "RPBE": 0.49, "range": "0.15 eV, 36% of their mean size (0.10 eV without RPBE)", "signs": "agree"}, "rates": {"about": "By transition-state theory, at kT/h over the highest in free energy of the top and the two sides, with no tunnelling, diffusion or count of equivalent paths. Where two fragments meet, a constant is per site, and is to be multiplied by both coverages. The adsorbate's atoms vibrate harmonically on a rigid slab, with imaginary modes and those under 50 cm⁻¹ raised to that, which understates the entropy of what is loosely bound.", "°C": [200, 300, 400], "forward": {"rev-vdW-DF2_zero_point_change_to_the_top_eV": -0.14, "rev-vdW-DF2_prefactor_over_the_top_at_300_°C_per_s": "2.5e+12", "log10_rate_constant_per_s": {"rev-vdW-DF2": [6.8, 7.8, 8.5], "r²SCAN+rVV10": [7.6, 8.5, 9.1], "optB88-vdW": [5.8, 7.0, 7.8], "RPBE": [5.5, 6.7, 7.6], "range": [2.1, 1.8, 1.5], "range_without_RPBE": [1.8, 1.5, 1.3]}}, "backward": {"rev-vdW-DF2_zero_point_change_to_the_top_eV": 0.0, "rev-vdW-DF2_prefactor_over_the_top_at_300_°C_per_s": "8.5e+12", "log10_rate_constant_per_s": {"rev-vdW-DF2": [10.0, 10.6, 11.0], "r²SCAN+rVV10": [10.3, 10.8, 11.2], "optB88-vdW": [9.6, 10.2, 10.7], "RPBE": [9.7, 10.3, 10.7], "range": [0.7, 0.6, 0.5], "range_without_RPBE": [0.7, 0.6, 0.5]}}}, "in_rev-vdW-DF2": {"apart": {"CH3N*": "N to 1 Co and 2 Si", "CH2N*": "C to 1 Co; N to 1 Co and 2 Si", "H*": "H to 1 Co and 1 Si"}, "along_the_path": {"before": {"eV_against_the_top_on_the_structures_mesh": -0.65, "parting_C1–H3_Å": 1.1, "bonded": "N to 1 Co and 2 Si"}, "top": {"eV_against_the_top_on_the_structures_mesh": 0.0, "parting_C1–H3_Å": 1.73, "bonded": "C to 1 Co; H to 1 Co; N to 1 Co and 2 Si"}, "after": {"eV_against_the_top_on_the_structures_mesh": -0.09, "parting_C1–H3_Å": 2.49, "bonded": "C to 1 Co; H to 2 Co; N to 1 Co and 2 Si"}}, "at_the_top": {"bonds_to_the_slab_Å": {"C1–Co(s)": [2.04], "H3–Co(s)": [1.5], "N5–Si(s)": [1.85, 1.93], "N5–Co(s)": [1.96]}, "own_bonds_Å": {"C1–H2": 1.1, "C1–H4": 1.09, "C1–N5": 1.38}, "bader_charge_e": -1.24, "bader_charges_e": {"C1": 0.34, "H2": 0.06, "H3": -0.07, "H4": 0.06, "N5": -1.63}, "work_function_eV": {"clean": 4.79, "with_it": 4.38}, "d_band_centre_of_the_bonded_atoms_when_clean_eV": -1.05, "largest_move_of_a_slab_atom_Å": 0.32, "wavenumbers_cm-1": "565i 173 287 382 406 478 537 842 1054 1132 1190 1438 1938 2984 3070", "structure_Å": "C1 0.00 0.00 2.01; H2 0.94 -0.04 2.58; H3 0.45 1.49 1.27; H4 -0.88 0.34 2.57; N5 -0.20 -1.01 1.10; Co(s) 0.09 0.64 0.08; Si(s) -1.49 -1.12 -0.33; Si(s) 1.11 -1.77 0.03"}}, "run_times": ["a search for a fragment's poses with the learned potential PET-MAD (101 atoms): 360 s on 16 vCPUs (AMD EPYC).", "a search for a step's saddles with the learned potential PET-MAD (101 atoms): 1,136 s on 16 vCPUs (AMD EPYC).", "rev-vdW-DF2 search for a saddle and its ends in our DFT code, with the learned potential PET-MAD choosing the steps, 2 runs (101 atoms): 765 to 1,810 s each on 16 vCPUs (AMD EPYC, Intel Xeon).", "rev-vdW-DF2 relaxation of a slab in our DFT code (96 atoms): 26 s on 16 vCPUs (AMD EPYC).", "rev-vdW-DF2 single point on a slab in our DFT code, with a search for lower electronic states, 3 runs (96 to 101 atoms): 18 to 787 s each on 16 vCPUs (AMD EPYC).", "r²SCAN+rVV10 single point on a slab in our DFT code, with a search for lower electronic states, 2 runs (96 to 101 atoms): 173 to 264 s each on 16 vCPUs (AMD EPYC).", "optB88-vdW single point on a slab in our DFT code, with a search for lower electronic states, 2 runs (96 to 101 atoms): 42 to 73 s each on 16 vCPUs (AMD EPYC).", "RPBE single point on a slab in our DFT code, with a search for lower electronic states, 2 runs (96 to 101 atoms): 36 to 65 s each on 16 vCPUs (AMD EPYC).", "searches for saddles and their ends with a learned potential, and not DFT (101 atoms): 25 s on one shared H100.", "rev-vdW-DF2 force constants of an adsorbate by finite differences in our DFT code (101 atoms): 746 s on 16 vCPUs (AMD EPYC)."]}